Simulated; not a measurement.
{"formula": "InZr4Se8", "space_group": "R-3m", "property": "electric field gradients and quadrupole couplings", "method": {"name": "r²SCAN+rVV10", "program": "dft", "known_error": "In our tests on 74 crystals, 83 quadrupole couplings of various elements lay typically 10% from the measured ones, and within 25% four times in five, though small ones can be far off."}, "notes": ["The gradients are for atoms at rest. Vzz is the tensor's principal value of largest size. A coupling is the size of eQVzz/h, for the isotope's tabulated quadrupole moment Q (Stone, IAEA, INDC(NDS)-0833, 2021). A site's number counts its element's sites in the structure's order.", "Spin–orbit coupling is left out, which can move the gradients at and beside In. In our tests it moved some heavy elements' by next to nothing, and Bi's in Bi₂Se₃ by over half."], "structure": {"cell": {"a": 7.527, "c": 21.907}, "sites": [["In", "3a", 0, 0, 0], ["Zr", "3b", 0, 0, 0.5], ["Zr", "9d", 0.5, 0, 0.5], ["Se", "6c", 0, 0, 0.2392], ["Se", "18h", 0.166, 0.834, 0.5737]], "relaxed_in": "r²SCAN+rVV10", "starting_structure": "a calculated one from the Alexandria database"}, "values": {"sites": {"In": {"Vzz_1e21_V_per_m2": -2.35, "asymmetry": 0.0, "Vzz_axis": "along c", "isotope": "115In", "quadrupole_coupling_size_MHz": 43.9, "highest_NQR_line_MHz": 7.32}, "Zr1": {"Vzz_1e21_V_per_m2": -1.78, "asymmetry": 0.0, "isotope": "91Zr", "quadrupole_coupling_size_MHz": 7.56, "highest_NQR_line_MHz": 2.27}, "Zr2": {"Vzz_1e21_V_per_m2": -3.25, "asymmetry": 0.11, "isotope": "91Zr", "quadrupole_coupling_size_MHz": 13.8, "highest_NQR_line_MHz": 4.14}, "Se1": {"Vzz_1e21_V_per_m2": 0.36, "asymmetry": 0.0}, "Se2": {"Vzz_1e21_V_per_m2": 7.0, "asymmetry": 0.02}}}, "ground_state": {"method": "r²SCAN+rVV10", "program": "dft", "energy_above_hull_meV_per_atom": 21, "magnetic_order": "none"}, "notes_on_the_results": {"notes": ["By Löwdin's projections, In's p orbital along the axis of Vzz holds 0.42 electrons, and the two across it 0.36 each on average. These counts move charge from anions to cations, so they compare only between sites with like neighbours, and to about 0.03 electron. In our tests an imbalance of under 0.2 electron followed the gradient poorly.", "At Zr1, Zr2, Se1 and Se2, a coarser mesh of k-points may change the gradient by up to a quarter, or by 0.04 × 10²¹ V/m² where it is small."]}, "run_times": {"this_property": ["r²SCAN+rVV10 single point with electric field gradients, 2 runs (13 atoms): 14 s (320 k-points) and 17 s (675 k-points) on 16 vCPUs (AMD EPYC).", "r²SCAN+rVV10 single point (13 atoms, 320 k-points): 18 s on 16 vCPUs (AMD EPYC).", "Together these used 13 vCPU-minutes."]}}